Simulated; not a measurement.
{"formula": "Li2AlRhO4", "space_group": "C2/m", "property": "effective masses", "method": {"name": "r²SCAN without spin–orbit coupling or phonons, as the bare bands' conductivity masses, averaged over each edge's carriers at 300 K", "program": "The DFT code and BoltzTraP2 26.3.1"}, "notes": ["A carrier's mass is the harmonic mean over directions.", "The distance to the next band is the least at one k-point, among the states within 0.1 eV of the edge.", "Values are capped at 50 mₑ. A heavier mass is only rough, and the interpolation's noise can make it far too light.", "Coordinates of k are in the reciprocal axes of the conventional cell.", "The remaining notes are on the crystal's structure and ground state.", "In our tests on compounds of Rh, Ir, Pd, Pt or Au with oxygen or a halogen, the gap in r²SCAN was typically 30 to 50% narrower than HSE06's, which may itself be too wide."], "caution": "Some of these results are doubtful; see the notes after them.", "structure": {"cell": {"a": 9.635, "b": 2.89, "c": 5.089, "beta": 100.28}, "sites": [["Li", "4i", 0.2454, 0, 0.7524], ["Al", "2a", 0, 0, 0], ["Rh", "2d", 0, 0.5, 0.5], ["O", "4i", 0.1134, 0, 0.3474], ["O", "4i", 0.3906, 0, 0.1138]], "relaxed_in": "r²SCAN", "starting_structure": "a calculated one, made by putting other elements into a structure from the Materials Project or the Crystallography Open Database and relaxing it with the learned potential PET-OMat"}, "values": {"electron_mass_mₑ": 1.3, "electron_masses_by_direction_mₑ": {"at 4° from c": 0.65, "along b": 1.4, "at 4° from the normal to the bc plane": 23}, "electron_density_of_states_mass_mₑ": 2.9, "effective_density_of_conduction_states_at_300_K_per_cm3": 1.2e+20, "conduction_bottom_at": "zone-boundary point k = (1, 0, −0.5)", "distance_to_the_next_conduction_band_eV": 0.5, "hole_mass_mₑ": 5.9, "hole_masses_by_direction_mₑ": {"along b": 2.1, "along c": 38, "normal to the bc plane": "over 50"}, "hole_density_of_states_mass_mₑ": 15, "effective_density_of_valence_states_at_300_K_per_cm3": 1.5e+21, "valence_top_at": "zone-boundary point k = (0.5, 0.5, 0)", "distance_to_the_next_valence_band_eV": 0.46}, "ground_state": {"method": "r²SCAN", "program": "dft", "energy_above_hull_meV_per_atom": 7, "magnetic_order": "none"}, "notes_on_the_results": {"notes": ["Holes, whose edge lies at the zone-boundary point k = (0.5, 0.5, 0): 2.08 mₑ along b, 37.7 along c and 620 normal to the bc plane, with a harmonic mean of 5.89. Their density-of-states mass, with all bands and valleys, is 15.4 mₑ. At the edge's own wavevector, the next band lies 0.60 eV lower. Among the states within 0.1 eV of the edge, that vertical distance falls to about 0.46 eV.", "The gap of these bands, 2.02 eV, is well under HSE06's with spin–orbit coupling, 3.68, but HSE06 can overstate the gaps of such compounds, so either may be the nearer."], "on_the_method": {"known_error": "We have no test on bands as narrow as its holes', whose masses depend strongly on the functional, and whose real carriers often hop as small polarons."}}, "run_times": {"this_property": ["r²SCAN single point with band energies, 5 runs (8 atoms, 128 k-points): from 7 s (bands at 214 k-points) to 16 s (bands at 264 k-points) on 4 vCPUs, summing to 55 s.", "BoltzTraP2, band interpolation and Boltzmann transport (8 atoms, 3 bands, 740 irreducible k-points): 22 s on 4 vCPUs (AMD EPYC).", "Together these used 5.1 vCPU-minutes."]}}